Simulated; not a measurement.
{"formula": "YCuO2", "space_group": "R-3m", "property": "vacancy", "of": {"defect": "Y vacancy", "charge": 0}, "method": {"name": "r²SCAN supercell, relaxed in a fixed cell", "program": "dft", "known_error": "In 25 pure metals the vacancy's energy was 0.3 eV from the measured one on average and up to 1.1 eV off, and five vacancies other than O's in compounds with a gap were 0.2 to 1.1 eV too low; no alloy or metallic compound was checked, and of magnetic compounds only two oxides, whose O vacancies were 0.3 and 0.9 eV too high."}, "notes": ["It is in a supercell of 60 atoms that repeats every 10.5 Å.", "In the compound the chemical potential of Y is at most its element's, and wherever it is lower, the vacancy costs less by as much.", "Only the neutral defect was calculated, though in a crystal with a gap a charged one may cost less.", "The remaining notes are on the crystal's structure and ground state.", "r²SCAN binds monovalent Cu in oxides too weakly against divalent Cu and the metal, by about 0.1 eV for each Cu atom in our test against measurement. So it makes Cu₂O unstable against CuO and Cu, though the real one is stable.", "r²SCAN puts Cu's and Ag's filled d levels too high, so such a compound's gap is typically 0.8 to 1.5 eV too narrow, and can close."], "caution": "Some of these results are doubtful; see the notes after them.", "values": {"formation_energy_with_its_atom_put_in_its_element_eV": 11.22, "the_same_with_no_atom_moved_eV": 12.95, "element_as": "hcp Y (space group P6_3/mmc, ferromagnetic in r²SCAN, unlike the real metal; the moments lower that metal by about 40 meV per Y atom)", "change_of_net_moment_muB": 3.0}, "structure": {"cell": {"a": 3.533, "c": 17}, "sites": [["Y", "3a", 0, 0, 0], ["Cu", "3b", 0, 0, 0.5], ["O", "6c", 0, 0, 0.3936]], "relaxed_in": "r²SCAN", "starting_structure": "a calculated one from the Materials Project"}, "ground_state": {"method": "r²SCAN", "program": "dft", "energy_above_hull_meV_per_atom": 21, "magnetic_order": "none"}, "notes_on_the_results": {"notes": ["Relaxing moves the nearest atoms: 6 O by 0.35 Å outwards on average.", "The crystal's gap in r²SCAN is 2.92 eV, and the vacancy leaves 3.0 empty states about 0.2 eV above the valence band. Its filled levels lie up to about 0.2 eV above the valence band.", "Many real oxides, nitrides and halides trap a hole on one or two anions beside a cation's vacancy, and a functional without exact exchange tends to spread it. So such a vacancy's empty levels may lie much deeper in the gap, and nothing here shows that it is a shallow acceptor.", "A learned potential (PET-OMat) gave DFT its first guess, and found no other low minimum by pushing the atoms around this vacancy. From the undistorted crystal, DFT reached the same energy. Two further starting structures for DFT had a new bond between two of the vacancy's anions. Those gave no clearly lower form. Also relaxed: the same site from a starting structure with bonded anions, 2.52 eV higher (its largest move is O's 1.09 Å and its shortest new contact is O–O at 1.57 Å)."]}, "run_times": {"this_property": ["The learned potential PET-OMat, relaxations of a supercell with a vacancy (59 atoms, 1 defect position): 50 s on 16 vCPUs (AMD EPYC).", "r²SCAN relaxation in a fixed cell, 9 runs (8 k-points): from 23 s (59 atoms, 6 steps) to 77 s (59 atoms, spin-polarised, 5 steps) on 16 vCPUs (AMD EPYC), summing to 7.7 min.", "r²SCAN single point, 16 runs (59 atoms, spin-polarised): from 31 s to 2.6 min (both of those: 8 k-points) on 16 vCPUs, summing to 17 min.", "r²SCAN single point, 2 runs (4 atoms): 7 s (120 k-points) and 12 s (405 k-points) on 4 vCPUs (AMD EPYC).", "Together these used 6.7 vCPU-hours.", "Its runs, timed or not, include those on the perfect crystal, but not any shared ones behind its element's energy."]}}